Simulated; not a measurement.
{"formula": "SmAu2Al2", "space_group": "P4/nmm", "property": "optical response and colour of a metal", "method": {"name": "r²SCAN", "program": "our DFT code", "known_error": "In our tests on 21 metals, its reflectance near 633 nm missed the measured one by 4 percentage points in the median, but by 19 to 28 in copper, TiN and AuAl₂, and in an earlier test by 38 in VN."}, "notes": ["The spectrum is that of independent particles, without local fields or spin–orbit coupling. The free electrons' damping isn't calculated, but taken as 0.1 eV. The transitions between bands are smeared by 0.1 eV, and their lifetimes, which would smooth peaks and dips, are left out.", "A reflectance is a flat surface's at normal incidence, and the colour is that of its mirror reflection in daylight. They and ε are means over polarisations. The film is free-standing and has that mean ε, and the sunlight is AM1.5G. The sphere is far smaller than the wavelength, and a value for a range is a mean over photon energy. The dip is the lowest clear local minimum from 390 to 750 nm, and its place is only rough.", "r²SCAN puts the filled d bands of Au too high, so any transitions from them begin too low, in a true metal by some tenths of an eV. The 4f electrons of Sm are held in the core, so every transition from or to them is missing.", "The lowest plasmon is taken as the first energy at which ε₁ rises through zero with an ε₂ under 2, or under 5 if that zero is sharp. The strongest peak of energy loss can lie far higher. Over 8 eV ε₁ often grazes zero, so the plasmon can be many eV wide, and another zero could have counted. Its energy hasn't been tested against measurement.", "The remaining notes are on the crystal's structure and ground state.", "Sm is calculated as trivalent, with its 4f electrons held in the core, so their moment and levels are left out. Its PAW file is pslibrary's, regenerated with an added f projector that was set by agreement with VASP.", "The ground state's values with spin–orbit coupling are our DFT code's without it, plus the changes that VASP finds in r²SCAN, since our DFT code can't add it with our PAW files that hold 4f electrons in the core."], "values": {"unscreened_plasma_energy_of_free_electrons_eV": 5.39, "least_unscreened_plasma_energy_over_polarisations_eV": 4.5, "polarisation_of_plasmon_and_onset": "across c", "lowest_plasmon_eV": 12.49, "interband_onset_eV": null, "reflectance_percent": {"450 nm": 42, "550 nm": 46, "633 nm": 56, "650 nm": 58}, "permittivity_at_633_nm": {"ε1": -5.0, "ε2": 11}, "dip_in_reflectance": {"wavelength_nm": 400, "reflectance_percent": 40}, "interband_ε2": {"0.5 eV": 54, "0.75 eV": 28, "1 eV": 27, "1.25 eV": 28, "1.5 eV": 18, "2 eV": 11, "3 eV": 9.7, "5 eV": 8.0}, "plasmonic_quality_−ε1/ε2_at_633_nm": 0.45, "colour_CIELAB": {"L*": 75, "a*": 6, "b*": 6, "C*": 8}, "sunlight_absorbed_by_an_opaque_piece_percent": 38, "daylight_through_a_10_nm_film_percent": 38, "width_of_hyperbolic_range_eV": 0.0, "absorption_of_a_small_sphere_in_water_um2_per_um3": {"400 to 700 nm": 23, "700 to 1350 nm": 5.6}, "mean_interband_ε2_from_800_to_2500_nm": 29}, "structure": {"origin_choice": 2, "cell": {"a": 4.357, "c": 10.449}, "sites": [["Sm", "2c", 0.25, 0.25, 0.2492], ["Au", "2a", 0.75, 0.25, 0], ["Au", "2c", 0.25, 0.25, 0.6316], ["Al", "2b", 0.75, 0.25, 0.5], ["Al", "2c", 0.25, 0.25, 0.8688]], "relaxed_in": "r²SCAN", "starting_structure": "a calculated one from the Materials Project"}, "ground_state": {"method": "r²SCAN", "program": "our DFT code", "energy_above_hull_meV_per_atom": 0, "magnetic_order_without_4f_moments": "none"}, "notes_on_the_results": {"notes": ["The free electrons' plasma energy is 5.39 eV (5.8 across c and 4.5 along c). The plasmon is given for light polarised across c, where the crystal conducts best. That polarisation's ε₁ first rises through zero at 2.79 eV, but with an ε₂ of 10 that is too damped to count as a plasmon. The lowest zero that is sharp, or has little loss, is the plasmon at 12.49 eV.", "For light polarised across c, the ε₂ of the transitions between bands is already over 1 at 0.3 eV, the lowest energy that is looked at, so no onset is given. A clear window, in which it stays under 1 just above the plasmon, is looked for only where the plasmon lies under 5 eV.", "At 633 nm, depending on the polarisation, it reflects 53% across c and 62% along c, a contrast of 9 points.", "The absorption of a small sphere of it in water has no strong, clear peak between 0.5 and 5 eV, but rises to 67 μm² per μm³ by 5 eV. The sphere's plasmon needs ε₁ near −3.5 and a small ε₂.", "From 2.34 eV to 2.78 eV, ε₁ is negative for one polarisation and positive for another, and that is the widest of several such stretches. But to count as hyperbolic it has to be larger in size than ε₂ in both, and no such range is 0.05 eV wide. Within that stretch it comes nearest at 2.56 eV, where ε is −1.8 + 11i across c and 1.9 + 11i along c."]}, "run_times": {"this_property": ["Our DFT code, r²SCAN single point with independent-particle optics (10 atoms, 294 k-points, 68 empty bands): 17 min on 4 vCPUs (AMD EPYC)."]}}